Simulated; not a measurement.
{"formula": "YTe3", "space_group": "Cmcm", "property": "relaxed structure and ground state", "method": {"name": "LDA", "program": "dft", "in_general": "The crystal is relaxed with density functional theory in a plane-wave PAW code, using LDA, the local density approximation, with spin. DFT starts from a learned potential's guess (PET-MAD or PET-OMat) where that lies near the starting structure, and from the starting structure too where the guess goes far. A few collinear magnetic orders are tried wherever a moment survives, and the relaxation keeps the starting symmetry unless such an order lowers it. All this is at 0 K, for perfectly ordered crystals, without zero-point energy, spin–orbit coupling, a Hubbard U or long-range dispersion forces.", "caveats": ["Its PAW files were made for PBE, and in tests two programs' LDA formation energies typically differed by 0.01 eV per atom, and by 0.02 in oxides."]}, "structure": {"cell": {"a": 4.194, "b": 25.064, "c": 4.311}, "sites": [["Y", "4c", 0, 0.1692, 0.25], ["Te", "4c", 0, 0.2943, 0.25], ["Te", "4c", 0, 0.5717, 0.25], ["Te", "4c", 0, 0.9275, 0.25]], "relaxed_in": "LDA", "starting_structure": "a calculated one from the Materials Project", "before_relaxation": {"space_group": "Cmcm", "cell": {"a": 4.337, "b": 26.363, "c": 4.338}, "sites": [["Y", "4c", 0, 0.1716, 0.25], ["Te", "4c", 0, 0.2932, 0.25], ["Te", "4c", 0, 0.5756, 0.25], ["Te", "4c", 0, 0.9244, 0.25]]}}, "values": {"volume_Å3_per_atom": 28.32, "density_g_per_cm3": 6.91, "formation_energy_eV_per_atom": -0.979, "band_gap_eV": 0.0, "magnetic_order": "none"}, "notes_on_the_results": {"notes": ["Relaxed YTe₃: space group Cmcm, 8 atoms in the primitive cell, 28.32 Å³ per atom, 6.91 g/cm³", "Neighbours: Y has 9 Te (5 at 3.14, 2 at 3.22 and 2 at 3.24 Å). Te1 has 5 Y at 3.14 Å. Te2 has 4 Te at 3.01 Å and 2 Y at 3.22 Å. Te3 has 4 Te at 3.01 Å and 2 Y at 3.24 Å.", "The strongest bonds, judged by their lengths, form layers, and the shortest contact between those is Te–Te at 4.18 Å.", "Formation energy: −0.979 eV per atom, from hcp Y (space group P6_3/mmc) and trigonal Te (space group P3_121).", "Magnetism: no moments. No lower state came from starting with parallel spins.", "Band gap (LDA): none, so it is a metal. The density of states at the Fermi level, averaged over about 0.1 eV, is 0.24 per eV per atom."]}, "run_times": {"this_calculation": ["LDA single point, 4 runs (8 atoms): from 5 s (42 k-points, spin-polarised) to 11 s (160 k-points, spin-polarised, light settings) on 4 vCPUs (AMD EPYC), summing to 30 s.", "LDA relaxation (8 atoms, 144 k-points, 7 steps): 15 s on 4 vCPUs (AMD EPYC).", "LDA relaxation (8 atoms, 480 k-points, 7 steps): 10 s on 16 vCPUs (AMD EPYC).", "LDA single point with band energies (8 atoms, 200 k-points, bands at 179 k-points): 18 s on 4 vCPUs (AMD EPYC).", "Together these used 6.9 vCPU-minutes."]}}